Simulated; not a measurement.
{"formula": "CsN3", "space_group": "I4/mcm", "property": "Seebeck coefficient against doping and temperature", "of": {"carriers": "electrons"}, "method": {"name": "Boltzmann equation at a constant relaxation time, on r²SCAN's bands with spin–orbit coupling", "program": "The DFT code and BoltzTraP2 26.3.1", "known_error": "In our only tests with gaps over 1 eV in r²SCAN, on three oxides and TiCoSb, whose gaps reach 2.2 eV, it fell short of all 14 measured coefficients, typically by a third."}, "notes": ["BoltzTraP2 interpolated the bands from 86 k-points that symmetry leaves distinct, and misses further points near the edges by about 1 meV.", "Each mass is that of one parabolic band with as many electrons and the same conductivity or Seebeck coefficient.", "The values without an axis are for grains of all orientations side by side.", "While one sign of carrier conducts, the coefficient depends on how the relaxation time changes with energy, and not on its length. The second set of values has scattering in proportion to the density of states, which in doped crystals missed measurements by more, nearly always falling short, and sometimes had the wrong sign.", "Doping only moves the Fermi level in the static crystal's bands, which is crude at 10²¹ per cm³. Phonon drag and polarons are left out, and whether the crystal can be so doped or so heated isn't calculated.", "The remaining notes are on the crystal's structure and ground state.", "r²SCAN makes azides too stable beside N₂. So an azide can seem stable though the real one would release energy by giving off N₂.", "The gap in r²SCAN is typically 20 to 30% too narrow, by our tests."], "caution": "Some of these results are doubtful; see the notes after them.", "values": {"net_doping_per_cm3": [1e+18, 1e+19, 1e+20, 1e+21], "seebeck_coefficient_microvolt_per_K": {"300 K": [-546, -350, -176, -77], "600 K": [-677, -480, -290, -130], "900 K": [-742, -544, -349, -168]}, "seebeck_coefficient_with_scattering_by_density_of_states_microvolt_per_K": {"300 K": [-483, -287, -103, -52], "600 K": [-581, -384, -196, -78], "900 K": [-651, -453, -260, -104]}, "seebeck_coefficient_by_axis_microvolt_per_K": {"a": {"300 K": [-544, -349, -177, -78], "600 K": [-678, -481, -291, -128], "900 K": [-739, -541, -345, -161]}, "c": {"300 K": [-558, -360, -172, -64], "600 K": [-670, -472, -282, -153], "900 K": [-768, -570, -377, -218]}}, "conductivity_over_relaxation_time_1e18_per_ohm_m_s": {"300 K": [0.026, 0.26, 2.6, 26], "600 K": [0.026, 0.26, 2.6, 25], "900 K": [0.025, 0.25, 2.5, 24]}, "conductivity_over_relaxation_time_by_axis_1e18_per_ohm_m_s": {"a": {"300 K": [0.035, 0.35, 3.5, 35], "600 K": [0.035, 0.35, 3.5, 34], "900 K": [0.033, 0.33, 3.3, 31]}, "c": {"300 K": [0.0089, 0.09, 0.97, 6.7], "600 K": [0.0086, 0.086, 0.85, 7.5], "900 K": [0.0085, 0.085, 0.85, 8.5]}}, "fermi_level_above_the_conduction_band_bottom_eV": {"300 K": [-0.1, -0.04, 0.04, 0.18], "600 K": [-0.26, -0.14, -0.01, 0.17], "900 K": [-0.45, -0.27, -0.09, 0.14]}, "conductivity_mass_in_electron_masses": {"300 K": [1.1, 1.1, 1.1, 1.1], "600 K": [1.1, 1.1, 1.1, 1.1], "900 K": [1.1, 1.1, 1.1, 1.2]}, "seebeck_mass_in_electron_masses": {"300 K": [1.5, 1.5, 1.7, 2.7], "600 K": [2.1, 2.1, 2.2, 2.5], "900 K": [2.3, 2.3, 2.3, 2.4]}, "highest_power_factor_over_relaxation_time_1e10_W_per_m_K2_s": {"300 K": 16, "600 K": 43, "900 K": 67}, "doping_at_that_power_factor_per_cm3": {"300 K": 7e+20, "600 K": 1e+21, "900 K": 1e+21}, "seebeck_coefficient_at_that_power_factor_microvolt_per_K": {"300 K": -91, "600 K": -133, "900 K": -168}, "with_a_coefficient_of_at_least_100_microvolt_per_K": {"highest_power_factor_over_relaxation_time_1e10_W_per_m_K2_s": {"300 K": 15}, "doping_at_that_power_factor_per_cm3": {"300 K": 6e+20}, "seebeck_coefficient_at_that_power_factor_microvolt_per_K": {"300 K": -101}}, "gap_of_these_bands_eV": 4.65}, "structure": {"cell": {"a": 6.573, "c": 8.089}, "sites": [["Cs", "4a", 0, 0, 0.25], ["N", "4d", 0, 0.5, 0], ["N", "8h", 0.1267, 0.6267, 0]], "relaxed_in": "r²SCAN", "starting_structure": "a measured one from the Crystallography Open Database"}, "ground_state": {"method": "r²SCAN", "program": "dft", "energy_above_hull_meV_per_atom": 0, "magnetic_order": "none"}, "notes_on_the_results": {"notes": ["The bands have a gap of 4.65 eV, against a gap of 4.65 eV without spin–orbit coupling.", "Within 0.3 eV of their bottom, the conduction bands have minima at the zone-boundary point k = (0, 0, 1) (one valley), at Γ (one valley, 0.09 eV higher), at the zone-boundary point k = (0, 0, 1) (one valley, 0.10 eV higher) and at the zone-boundary point k = (0.5, 0.5, 0) (2 valleys, 0.26 eV higher). Here k is in the reciprocal axes of the conventional cell. Valleys with a barrier of under 15 meV between them count as one.", "The highest power factor is sought among the dopings of 10¹⁷ to 10²¹ per cm³ that give the coefficient the carriers' own sign, and leave the Fermi level within 0.5 eV of the gap. At 900 K it is still rising at one of those limits. At 300 K its coefficient is under 100 μV/K in size, so the carriers' own conduction of heat would leave a poor thermoelectric."]}, "run_times": {"this_property": ["r²SCAN+SOC single point with band energies, 2 runs (8 atoms, 75 k-points): 7 s (bands at 30 k-points) and 10 s (bands at 81 k-points) on 16 vCPUs (AMD EPYC).", "r²SCAN+SOC single point with band energies (8 atoms, 75 k-points, bands at 3 k-points): 7 s on 4 vCPUs (AMD EPYC).", "BoltzTraP2, band interpolation and Boltzmann transport (8 atoms, 9 bands, 86 irreducible k-points): 6 s on 4 vCPUs (Intel Xeon).", "BoltzTraP2, band interpolation and search for valleys (8 atoms, 9 bands, 86 irreducible k-points): 3 s on 4 vCPUs (Intel Xeon).", "Together these used 5.6 vCPU-minutes."]}}